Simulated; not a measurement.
{"formula": "C8H16N2O12Se2V2", "space_group": "P-1", "property": "band gap", "method": {"name": "HSE06, without phonons or spin–orbit coupling", "program": "dft", "known_error": "In our tests on seven magnetic oxides of Ti or V, HSE06's gap was 0.9 to 2.2 eV wider than the measured one."}, "notes": ["Whether the gap is direct is judged in the zone of the magnetic cell, which is twice as large as the crystal's primitive cell and folds its bands.", "Excitations within a partly filled d shell can absorb light far below this gap.", "The remaining notes are on the crystal's structure and ground state.", "r²SCAN+rVV10 can choose the wrong magnetic order, or give one to a crystal that really has none."], "values": {"band_gap_eV": 3.68, "gap_type": "direct", "least_direct_gap_eV": 3.68, "sizes_of_the_largest_moments_within_atomic_spheres_μB": {"V": 0.7, "O": 0.11}}, "structure": {"cell": {"a": 6.232, "b": 7.753, "c": 9.117, "alpha": 89.44, "beta": 105.49, "gamma": 105.82}, "sites": [["N", "2i", 0.0977, 0.0277, 0.1654], ["H", "2i", 0.0207, 0.1533, 0.6796], ["H", "2i", 0.0267, 0.7633, 0.0794], ["H", "2i", 0.0708, 0.08, 0.3841], ["H", "2i", 0.1508, 0.8348, 0.8464], ["H", "2i", 0.2196, 0.152, 0.1774], ["H", "2i", 0.2826, 0.967, 0.3792], ["H", "2i", 0.2637, 0.067, 0.9055], ["H", "2i", 0.3245, 0.8861, 0.1287], ["V", "2i", 0.3284, 0.6101, 0.7056], ["C", "2i", 0.108, 0.9752, 0.3247], ["C", "2i", 0.1322, 0.9437, 0.9116], ["C", "2i", 0.1488, 0.8931, 0.0739], ["C", "2i", 0.4762, 0.4025, 0.9712], ["O", "2i", 0.0271, 0.5233, 0.7538], ["O", "2i", 0.2297, 0.4421, 0.5248], ["O", "2i", 0.3216, 0.8009, 0.639], ["O", "2i", 0.3384, 0.3712, 0.277], ["O", "2i", 0.3788, 0.3607, 0.8334], ["O", "2i", 0.4604, 0.7028, 0.9301], ["Se", "2i", 0.2517, 0.5312, 0.3553]], "relaxed_in": "r²SCAN+rVV10", "starting_structure": "a measured one from the Crystallography Open Database"}, "ground_state": {"method": "r²SCAN+rVV10", "program": "dft", "energy_above_hull_meV_per_atom": 217, "band_gap_eV": 1.8, "magnetic_order": "antiferromagnetic"}, "run_times": {"this_property": ["HSE06 single point with band energies (84 atoms, 12 k-points, bands at 6 k-points, spin-polarised): 2.3 min on 32 vCPUs (AMD EPYC)."]}}